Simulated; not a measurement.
{"formula": "Cu2CoSnS4", "space_group": "I-42m", "property": "barrier to an ion's migration", "of": {"ion": "Cu", "charge": 1, "mechanism": "interstitial", "path": "the easiest"}, "method": {"name": "HSE06 in a supercell, on paths from nudged elastic bands in the learned potential PET-OMat", "program": "The DFT code, with UPET 0.3.1 and ASE 3.30 for the paths", "known_error": "In our tests on 21 barriers of charged defects in insulators, nearly all of them vacancies, HSE06 missed the measured one by 0.16 eV on average and was too low in 17, where r²SCAN missed by 0.13 eV; none of those tests was on a magnet."}, "notes": ["The barrier is the least energy, above the lowest form of one isolated interstitial, at which the hops that were found join into an endless path. The energy to make the interstitial, its binding to other defects, and zero-point motion are left out.", "The supercell has 64 atoms and repeats every 10.8 Å, with the crystal's lattice held. The interstitial is made by adding Cu⁺, against a uniform background charge, so no polaron goes with it. The lattice is r²SCAN's, and HSE06's own could give another barrier. The potential has no notion of charge, so its own energies may be those of another charge.", "The potential's own figures, the hops' lengths and the size corrections come from structures that the learned potential PET-OMat relaxed and DFT didn't. The potential was trained on PBE, and has no notion of charge.", "Each energy has its own size correction, for the strain between the defect and its periodic copies, which the potential finds in a cell of 320 atoms.", "HSE06 samples the supercell's whole zone with a mesh of 9 k-points.", "The limiting hop is that of DFT's path, and needn't be the one that sets the potential's own barrier.", "The search follows a limited number of forms and hops, and can miss a lower path.", "Fixed settings of the search for hops, unless a run says otherwise: BFGS relaxes the defect's forms to 0.015 eV/Å or for 150 steps, whichever comes first. Each hop is first relaxed halfway along, in up to 5 of the roomiest ways past the atoms in between. Only hops that may bear on a barrier, and a few more, get a band, by one of those ways. Another way gets one only if its middle lies below that band's top, so a lower way can be missed. A band starts with 5 to 9 images between its ends, and has springs of 1 eV/Å² and the improved tangent. FIRE moves it to 0.3 eV/Å or for 25 steps, and then, with its top image climbing and looser limits for the others, to 0.04 eV/Å or for 80 steps. A band that passes a resting place is split there. A top image that hasn't settled is then moved on its own, by BFGS. A hop is given up if its ends relax to other places, if over 0.12 eV/Å is left on its top image, or if an atom jumps over 2.2 Å between images. In a larger cell BFGS relaxes each form and saddle to 0.01 eV/Å or for 110 steps, with a saddle kept from moving along its unstable mode, or along its band if none is found. It counts as lost there if its fastest atom's distance to one of its 4 nearest neighbours changes by over 0.3 Å. Any band still running 120 minutes into the search is stopped, and so is any relaxation at 180 minutes.", "Fixed settings of the denser bands in PET-OMat: up to 12 hops that still have no saddle, and may decide the easiest path or the barrier that was asked for, get such bands from two starts, and keep the lower. Those have 7 to 35 images between their ends, whatever number the run has set, and springs of 5 eV/Å². FIRE moves them whole for up to 250 steps, and only then do their top images climb, by BFGS. They are given up 220 minutes into the search, and in this potential the search's other two limits on time are 180 minutes longer than usual.", "Fixed settings of DFT's correction of a hop: it takes up to 10 quasi-Newton steps, which start from the potential's force constants and move no atom over 0.2 Å. They end once the next is predicted to change the energy by under 0.02 eV, or 0.06 after the last that is allowed, and that change is added. A saddle whose first forces reach 0.15 eV/Å (rms) is also tested by a step off it, if any step is left. HSE06 takes its own such steps after the semilocal functional's, from that one's geometry and force constants wherever it has settled the cell.", "The values leave out spin–orbit coupling.", "The remaining notes are on the crystal's structure and ground state.", "r²SCAN can choose the wrong magnetic order, or give one to a crystal that really has none."], "caution": "Some of these results are doubtful; see the notes after them.", "structure": {"cell": {"a": 5.382, "c": 10.712}, "sites": [["Cu", "4d", 0, 0.5, 0.25], ["Co", "2a", 0, 0, 0], ["Sn", "2b", 0, 0, 0.5], ["S", "8i", 0.2369, 0.2369, 0.1315]], "relaxed_in": "r²SCAN", "starting_structure": "a measured one from the Crystallography Open Database"}, "values": {"barrier_eV": 0.25, "path_crosses_the_crystal": "along c", "hops_calculated_in_DFT": [{"between": "form A and form A", "atoms_move_by_Å": [2.67, 2.67], "saddle_above_the_lowest_form_eV": 0.25}, {"between": "form B and form B", "atoms_move_by_Å": [2.0, 2.0], "saddle_above_the_lowest_form_eV": 0.35}], "energy_above_the_lowest_form_eV": {"form A": 0.0, "form C": 0.16, "form B": 0.26}, "neighbours_of_the_ion_that_moves_farthest": {"at_the_limiting_saddle": "2 S at 2.16 Å and 1 Cu at 2.43 Å", "nearest_other_atom_there": "S at 2.87 Å", "nearest_S_there_had_they_not_moved": "1.97 to 2.00 Å"}, "size_correction_in_the_barrier_eV": -0.06, "by_the_learned_potential_alone": {"barrier_eV": 0.21, "energies_along_the_limiting_hop_without_size_correction_eV": [0.0, 0.08, 0.25, 0.3, 0.27, 0.3, 0.25, 0.07, 0.0], "limiting_hop_bows_by_Å": 0.0}}, "ground_state": {"method": "r²SCAN", "program": "dft", "energy_above_hull_meV_per_atom": 0, "magnetic_order": "antiferromagnetic"}, "notes_on_the_results": {"notes": ["As the potential relaxes it, without DFT, the interstitial can rest in several forms. Form A is at (0.00, 0.50, 0.00), with 4 S at 2.41 Å, 2 Co at 2.67 Å, 2 Sn at 2.88 Å and 2 Cu at 2.67 Å. Form B, which is 0.08 eV higher, is at (0.17, 0.17, 0.81), with 3 S at 2.22 to 2.36 Å, 1 Co at 2.48 Å and 2 Cu at 2.43 Å. Form C, which is 0.13 eV higher, is at (0.00, 0.00, 0.26), with 4 S at 2.32 to 2.40 Å, 1 Co at 2.75 Å, 1 Sn at 2.85 Å and 4 Cu at 2.69 Å.", "For comparison, r²SCAN by the DFT code puts the limiting saddle 0.17 eV above the same form of the interstitial, with the same correction for the cell's size, where HSE06 has 0.25. r²SCAN's forces were already small for the interstitial, which it left as the potential had relaxed it.", "The supercell's net moment is 0.0 μB with the interstitial at rest, and 0.0 at the saddle. Each was started from one pattern of spins, and other states of the spins or orbitals, which weren't searched, could shift the barrier.", "On the interstitial as the potential had relaxed it, HSE06 found forces of 0.35 eV/Å (rms), and took 2 steps, which moved atoms by up to 0.08 Å. On the saddle as r²SCAN had relaxed it, HSE06 found forces of 0.37 eV/Å (rms), and took 2 steps, which moved atoms by up to 0.15 Å.", "Of 17 candidate hops, the potential has a finished band for 15. The search dropped 2 of the 17 beforehand, for lying over about 5 eV halfway or for sliding to another resting place. With no correction for the cell's size, it has the limiting hop's top at 0.30 eV. The lowest hops that this calculation left to the potential are one from form C to form B, of 1.46 Å, with its top at 0.22 eV; one from form A to form B, of 2.77 Å, at 0.26 eV; one from form A to form B, in which 2 atoms move together, by 2.67 and 2.00 Å, at 0.26 eV.", "HSE06's barrier was sought only for the easiest path. In the semilocal functional, the easiest path takes 0.17 eV, and joining hops into one network in all three directions takes 0.23 eV without a size correction, by a calculation that rests partly on structures which only the potential relaxed.", "To the potential this lattice is squeezed, with a mean pressure of 1.5 GPa, which can shift its own values. PET-OMat takes no spins as input, and learned mostly from parallel ones.", "In the supercell the potential has 0.22 eV for the saddle that limits its own easiest path, and on the same structures, with no atom moved, a second potential, MACE-MPA-0, has 0.15 eV.", "The remaining notes are on the crystal's structure and ground state.", "Without a U, the gap in r²SCAN of a compound with moments on an open d shell can be several times too narrow."]}, "run_times": {"this_property": ["PBEsol+U single point, 2 runs (16 atoms, 15 k-points, spin-polarised): 13 to 17 s each on 4 vCPUs (AMD EPYC).", "PBEsol+U search for the lowest filling of the orbitals (16 atoms, 15 k-points, spin-polarised, light settings): 57 s on 4 vCPUs (AMD EPYC).", "HSE06 single point, 2 runs (16 atoms, 15 k-points, spin-polarised): 23 to 31 s each on 16 vCPUs (AMD EPYC).", "HSE06 single point, 20 runs (65 atoms, 9 k-points, spin-polarised, charged cell): 4.5 to 6.5 min each on 32 vCPUs (AMD EPYC), summing to 1.7 h.", "r²SCAN single point (16 atoms, 15 k-points, spin-polarised): 20 s on 4 vCPUs (AMD EPYC).", "r²SCAN single point, 9 runs (65 atoms, 9 k-points, spin-polarised, charged cell): 41 to 72 s each on 16 vCPUs (AMD EPYC), summing to 8.3 min.", "The learned potential PET-OMat, relaxations and nudged elastic bands for an interstitial's hops, then single points of the smaller cell in MACE-MPA-0 (65 atoms, at least 15 paths, minima and saddles relaxed again with 321 atoms): 13 min on 16 vCPUs (AMD EPYC).", "The learned potential PET-OMat, finite-difference Hessian to precondition DFT's steps, 5 runs (65 atoms): 38 to 55 s each on 4 vCPUs (AMD EPYC), summing to 4.1 min.", "Together these used 62 vCPU-hours."]}}